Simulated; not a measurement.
{"formula": "LuCoC", "space_group": "P4_2/mmc", "property": "surface energy and work function", "of": {"face": "(1 0 3)", "terminations": ["half a plane of Co, with Lu at 0.46 Å, CoC1.5 (out of CoC2) at 0.93 Å and Lu at 1.40 Å beneath it as cut", "0.5 C (out of CoC2), with half a plane of Co at 0.95 Å and Lu at 1.41 Å beneath it as cut"]}, "method": {"name": "r²SCAN on a slab", "program": "dft", "known_error": "In our r²SCAN tests on four faces of Fe and Ni, work functions were 0.25 to 1.0 eV too low, and Fe's mean surface energy matched measurement; other magnets' are untested."}, "notes": ["The slab was started in the crystal's magnetic order, and no other was tried at the face.", "The surface stress is rough: in our test on one face of a metal, it went from 0.8 to 1.9 N/m with the mesh and the thickness.", "The moments are sizes, for each element's outermost atoms, however deep those lie. Each is within a sphere whose radius is about 0.4 of its atom's shortest bond, so a change in that bond at the face changes the value by that alone.", "The cut isn't flat, but goes round some atoms.", "The cut breaks 26.4 Lu–Co (3.03 to 3.04 Å), 13.2 Lu–C (2.44 Å), 6.6 Lu–Lu (3.30 Å) and 2.2 Co–C (1.80 Å) bonds per nm², for the two new faces together.", "The slab's two sides differ, so its energy and stress are their means, and any pair of numbers is in the order of the terminations.", "The slab is bare and stoichiometric. A learned potential (PET-OMat) chose its cut and starting positions, from which r²SCAN relaxed it, with its middle held. A reconstruction may have been missed, and no other thickness was tried.", "The remaining notes are on the crystal's structure and ground state.", "r²SCAN can give a metal moments that are too large, or that the real one lacks, and can choose the wrong order."], "caution": "Some of these results are doubtful; see the notes after them.", "values": {"mean_surface_energy_J_per_m2": 2.24, "work_function_eV": [3.65, 4.34], "mean_tensile_surface_stress_averaged_over_directions_N_per_m": 0.7, "outer_atoms_move_out_from_slab_middle_A": [{"Co": -0.28}, {"C": -0.41}], "moment_within_spheres_of_topmost_atoms_μB": [{"Co": 1.5}, {"Co": 0.2}], "their_moment_within_spheres_in_the_crystal_μB": [{"Co": 1.31}, {"Co": 1.31}]}, "structure": {"cell": {"a": 3.598, "c": 6.606}, "sites": [["Lu", "2e", 0, 0, 0.25], ["Co", "2b", 0.5, 0.5, 0], ["C", "2c", 0, 0.5, 0]], "relaxed_in": "r²SCAN", "starting_structure": "a calculated one from the Materials Project", "slab": {"atoms": 72, "thickness_A": 11.3, "surface_cell": {"a": 7.2, "b": 13.16, "gamma": 74.1}}}, "ground_state": {"method": "r²SCAN", "program": "dft", "energy_above_hull_meV_per_atom": 0, "magnetic_order": "antiferromagnetic"}, "notes_on_the_results": {"notes": ["Another cut of this face gives 2.28 J/m².", "Another cut of this face, which the learned potential puts about as low or lower, wasn't calculated to the end or failed a check."]}, "run_times": {"this_property": ["The learned potential PET-OMat, first guess at the structure, which DFT may not use (24 atoms): 12 s on 4 vCPUs (AMD EPYC).", "The learned potential PET-OMat, screening and relaxations of candidate slabs, 4 runs (at most 96 atoms): from 91 s (1 face) to 7.3 min (7 faces) on 16 vCPUs (AMD EPYC), summing to 15 min.", "r²SCAN relaxation in a fixed cell, unfinished (72 atoms, 18 k-points, spin-polarised, cell with vacuum): 5.0 h on 16 vCPUs (AMD EPYC).", "r²SCAN relaxation in a fixed cell, 6 runs (spin-polarised, cell with vacuum): from 2.5 min (48 atoms, 36 k-points, 5 steps) to 17 min (72 atoms, 18 k-points, 8 steps) on 16 vCPUs, summing to 50 min.", "r²SCAN single point, 9 runs (spin-polarised): from 1.9 min (48 atoms, 64 k-points, cell with vacuum) to 14 min (72 atoms, 64 k-points, cell with vacuum) on 16 vCPUs, summing to 59 min.", "Together these used 113 vCPU-hours.", "These runs were for 7 cuts of its faces together."]}}